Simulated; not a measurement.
{"formula": "La2CrO6", "space_group": "C2/c", "property": "vacancy", "of": {"defect": "La vacancy", "charge": 0}, "method": {"name": "r²SCAN supercell, relaxed in a fixed cell", "program": "dft", "known_error": "In 25 pure metals the vacancy's energy was 0.3 eV from the measured one on average and up to 1.1 eV off, and five vacancies other than O's in compounds with a gap were 0.2 to 1.1 eV too low; no alloy or metallic compound was checked, and of magnetic compounds only two oxides, whose O vacancies were 0.3 and 0.9 eV too high."}, "notes": ["Those differ slightly, which adds to the error of any difference between the runs, and can by itself fail a check.", "It is in a supercell of 108 atoms that repeats every 11.4 Å.", "In the compound the chemical potential of La is at most its element's, and wherever it is lower, the vacancy costs less by as much.", "Only the neutral defect was calculated, though in a crystal with a gap a charged one may cost less.", "The remaining notes are on the crystal's structure and ground state.", "The gap in r²SCAN is typically 20 to 30% too narrow, by our tests."], "values": {"formation_energy_with_its_atom_put_in_its_element_eV": 12.7, "the_same_with_no_atom_moved_eV": 15.35, "element_as": "double hcp La (space group P6_3/mmc)", "change_of_net_moment_muB": 1.0}, "structure": {"cell": {"a": 14.443, "b": 4.403, "c": 8.447, "beta": 107.29}, "sites": [["La", "8f", 0.1697, 0.0077, 0.0847], ["Cr", "4e", 0, 0.4581, 0.25], ["O", "8f", 0.0013, 0.2368, 0.4074], ["O", "8f", 0.0978, 0.3329, 0.7976], ["O", "8f", 0.2437, 0.4791, 0.622]], "relaxed_in": "r²SCAN", "starting_structure": "a measured one from the Crystallography Open Database"}, "ground_state": {"method": "r²SCAN", "program": "dft", "energy_above_hull_meV_per_atom": 0, "magnetic_order": "none"}, "notes_on_the_results": {"notes": ["Relaxing moves the nearest atoms: 8 O by between 0.60 Å inwards and 0.44 Å outwards. That counts only the distance from the site, and the whole move is up to 1.39 Å. The distances that shorten by 0.4 Å or more, to under 3.6 Å, are 1 Cr–La from 3.73 to 3.31 Å, 1 O–O from 2.93 to 1.32 Å, 1 La–O from 3.72 to 2.92 Å, 1 La–O from 4.13 to 3.55 Å, 1 Cr–O from 4.03 to 3.57 Å, 1 O–O from 3.59 to 2.91 Å and 3 more, which may include new bonds.", "The crystal's gap in r²SCAN is 2.26 eV, and the vacancy leaves 1.0 empty states in it, about 1.6 eV above the valence band. Further empty levels lie down to about 0.2 eV under the conduction band, and its filled levels lie up to about 0.2 eV above the valence band.", "One La lies 8.4 Å away, about as far as the supercell reaches, yet its bond to one O, which is 7.3 Å from the defect, goes from 2.69 to 2.90 Å. So the distortion may be that of the defect and its copies together, and a lone one's may differ. A learned potential (PET-OMat) gave DFT its first guess. It also pushed the atoms around this vacancy to look for other minima, and the lowest that it reached in that way led DFT to a higher form. Eight further starting structures for DFT had a new bond between two of the vacancy's anions, or one anion moved into the empty site. One of the first kind gave the lowest form. Also relaxed: the same site from a pushed guess, 0.03 eV higher (its largest move is O's 1.61 Å and its shortest new contact is O–O at 1.32 Å); the same site from a starting structure with an anion in the empty site, 1.27 eV higher (its largest move is O's 1.96 Å and its shortest new contact is O–O at 1.41 Å); the same site from its first guess, 1.45 eV higher (its largest move is O's 0.67 Å); the same site from a starting structure with bonded anions, 1.76 eV higher; the same site from a starting structure with an anion in the empty site, 1.84 eV higher; the same site from a starting structure with bonded anions, 1.88 eV higher; the same site from a starting structure with an anion in the empty site, 2.17 eV higher; the same site from a starting structure with an anion in the empty site, 2.50 eV higher; the same site from a starting structure with bonded anions, 2.89 eV higher."]}, "run_times": {"this_property": ["The learned potential PET-OMat, relaxations of a supercell with a vacancy (107 atoms, 1 defect position): 4.5 min on 16 vCPUs (AMD EPYC).", "r²SCAN relaxation in a fixed cell, 14 runs (107 atoms, 4 k-points): from 63 s (7 steps) to 4.8 min (spin-polarised, 17 steps) on 16 vCPUs (AMD EPYC), summing to 33 min.", "r²SCAN single point, 13 runs (107 atoms, 4 k-points, spin-polarised): 55 to 99 s each on 16 vCPUs (AMD EPYC), summing to 16 min.", "r²SCAN single point, 2 runs (18 atoms): 16 s (24 k-points) and 16 s (72 k-points) on 4 vCPUs (AMD EPYC).", "r²SCAN single point, 2 runs (107 atoms, 4 k-points, spin-polarised): 3.9 to 5.6 min each on 16 vCPUs.", "r²SCAN relaxation in a fixed cell, 9 runs (4 k-points): from 51 s (108 atoms, 6 steps) to 3.6 min (107 atoms, spin-polarised, 14 steps) on 16 vCPUs (AMD EPYC), summing to 19 min.", "r²SCAN single point, 11 runs (107 atoms, spin-polarised): from 57 s (4 k-points) to 2.3 min (12 k-points) on 16 vCPUs (AMD EPYC), summing to 15 min.", "Together these used 26 vCPU-hours.", "Its runs, timed or not, include those on the perfect crystal, but not any shared ones behind its element's energy."]}}